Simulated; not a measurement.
{"formula": "CHKN2", "space_group": "P2_12_12_1", "property": "piezoelectric response", "method": {"name": "r²SCAN+rVV10, from the Berry phases and stresses of strained cells, the Born charges and the vibrations at Γ, at 0 K, with the response to a field in r²SCAN", "program": "dft", "known_error": "In our tests of r²SCAN on three crystals like wurtzite, d₃₃ was 2 to 20% from the measured one, and a soft crystal's coefficients, or those whose electrons' and atoms' parts largely cancel, can be much further off."}, "notes": ["The H nuclei's zero-point motion is left out, and can change the response greatly where a hydrogen bond is short or a group of atoms turns easily.", "The coefficients are the independent ones of one domain, in Voigt's notation, with x along a and y in the plane of a and b. e is for a held strain, and d for a free crystal. Both change sign in the inverted crystal.", "The remaining notes are on the crystal's structure and ground state.", "The gap in r²SCAN+rVV10 is typically 20 to 30% too narrow, by our tests."], "caution": "Some of these results are doubtful; see the notes after them.", "structure": {"cell": {"a": 7.059, "b": 8.863, "c": 8.89}, "sites": [["K", "4a", 0.0087, 0.2463, 0.1452], ["K", "4a", 0.2384, 0.106, 0.5094], ["C", "4a", 0.0185, 0.2548, 0.8097], ["C", "4a", 0.2291, 0.4413, 0.4951], ["N", "4a", 0.114, 0.4335, 0.3972], ["N", "4a", 0.1152, 0.8499, 0.703], ["N", "4a", 0.1324, 0.1574, 0.8301], ["N", "4a", 0.1371, 0.5607, 0.0908], ["H", "4a", 0.0752, 0.9533, 0.7442], ["H", "4a", 0.1729, 0.5209, 0.1955]], "relaxed_in": "r²SCAN+rVV10", "starting_structure": "a measured one from the Crystallography Open Database"}, "values": {"largest_longitudinal_e_C_per_m2": 0.12, "largest_longitudinal_d_pC_per_N": null, "largest_shear_d_pC_per_N": null, "size_of_hydrostatic_d_pC_per_N": 0.0, "largest_longitudinal_g_mV_m_per_N": null, "largest_thickness_coupling_k2_percent": 0.8, "largest_shear_thickness_coupling_k2_percent": null, "largest_clamped_film_e31f_C_per_m2": 0.2, "largest_harvesting_figure_GPa": 0.68, "e_C_per_m2": {"e14": -0.08, "e25": -0.11, "e36": -0.12}, "d_pC_per_N": null, "elastic_constants_GPa": {"C11": 44.7, "C12": 20.9, "C13": 23.0, "C22": 43.6, "C23": 18.5, "C33": 42.2, "C44": 1.1, "C55": 7.2, "C66": 6.1}}, "ground_state": {"method": "r²SCAN+rVV10", "program": "dft", "energy_above_hull_meV_per_atom": 21, "magnetic_order": "none"}, "notes_on_the_results": {"notes": ["Strain coefficients, for a free crystal, as calculated but too unsure to count: d₁₄ = −73.4, d₂₅ = −14.8 and d₃₆ = −19.6 pC/N.", "The longitudinal e is largest in size along (x, y, z) = (0.58, 0.58, 0.58), at −0.12 C/m². Of that, −0.01 comes from the electrons with the atoms held, and −0.11 from the atoms' shifts.", "A plate's most nearly longitudinal thickness vibration has a coupling k² of up to 0.8%, with the plate's normal along (x, y, z) = (0.55, 0.60, 0.58). Along it, the static permittivity with the cell held is 6.1, and the stiffness against stretching is 34 GPa. A shear thickness vibration's k² is too unsure to count as a result, since a small error in the forces would change it by more than a quarter.", "In a film that its substrate holds in the plane, the transverse coefficient e₃₁,f, which is the charge on its faces for a stretch in the plane, is up to 0.20 C/m² in size, with the film's normal along (x, y, z) = (0.40, 0.29, 0.87). With that normal, e₃₁,f is +0.20 C/m² for a stretch along (x, y, z) = (−0.51, 0.86, −0.05), against +0.06 for one across that. Of the +0.20, +0.02 comes from the electrons with the atoms held, and +0.18 from the atoms' shifts. The harvesting figure e₃₁,f²/ε is up to 0.68 GPa, with the normal along (x, y, z) = (0.44, 0.30, 0.85), where the film's relative permittivity is 6.4.", "The strain coefficients d are too unsure to count one by one, since together they would change by more than a quarter with C₁₁, C₂₂, … C₆₆ each 1 GPa stiffer and the vibrations stiffer by their likely error. Most of that change comes from the elastic constants. So stiffened, the largest longitudinal d would be 9.4 pC/N, a plate's largest voltage coefficient g would be 179 mV m/N and the largest shear coefficient would be 24.3 pC/N. The crystal isn't polar, so an equal pressure on all sides gives no polarisation.", "Those oversensitive figures came out as follows: the shear k² 5.7%, the largest longitudinal d 20.7 pC/N, a plate's largest g 367.6 mV m/N and the largest shear coefficient 73.4 pC/N.", "The lowest vibration at Γ, at 24 cm⁻¹, is too near zero to tell whether the crystal would distort."]}, "run_times": {"this_property": ["r²SCAN+rVV10 finite-difference Γ-point phonons with their ground state (40 atoms, 16 k-points): 8.8 min on 16 vCPUs (Intel Xeon).", "r²SCAN DFPT permittivity and Born charges with their ground state (40 atoms, 16 k-points, further k-points of its own for the field's response): 19 s on 16 vCPUs (AMD EPYC).", "r²SCAN+rVV10 single point with Berry-phase polarisation, 7 runs (40 atoms, 36 k-points): 7 to 32 s each on 16 vCPUs, summing to 2.4 min.", "Together these used 3.1 vCPU-hours."]}}